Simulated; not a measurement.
{"formula": "Li2CuSn2", "space_group": "I4_1/amd", "property": "orbital make-up of the electronic states", "method": {"name": "r²SCAN, with Löwdin's projections of the states", "program": "our DFT code", "known_error": "In our tests on 61 crystals, our DFT code and VASP agreed within 0.05 eV on a centre and 1 point on a share nine times in ten, but another choice of orbitals often changes a share by 10 to 60% of itself, and typically moves a centre by 0.1 eV, or by 0.3 for an early metal's d and 0.7 for a metal's p."}, "notes": ["Our DFT code projects the states on free atoms' orbitals, made orthogonal by Löwdin's method, and our own script averages over energy, so counts and shares are approximate.", "A shell's centre is the mean energy of the middle 80% of its filled states, over all its element's atoms, and its marks are the means around their 10% and 90% points. Its count includes its share of the bonds, so a formally empty shell has one too.", "Energies are from the Fermi level, and states are counted down to −12 eV, or −17 for Sn 5s and Sn 5p. A shell may have gaps between its marks, so its centre is a mean and needn't be a level. Weight in a distant band can pull a mark far out, and the centre too.", "Densities of states are of both spins, and are converged to about 5%, except beside narrow peaks and in dips. Those at the Fermi level are averaged over about 0.1 eV, so beside a steep edge they take in its tail.", "The rest of the states lies in shells that aren't named, such as most elements' outer s, or in no orbital, as between the atoms. Most metals' empty p shells aren't projected on, so their neighbours' counts and shares take in part of that weight.", "These states are calculated without spin–orbit coupling, which would split Sn 5p."], "structure": {"origin_choice": 2, "cell": {"a": 4.422, "c": 19.245}, "sites": [["Li", "8e", 0, 0.25, 0.0487], ["Cu", "4a", 0, 0.75, 0.125], ["Sn", "8e", 0, 0.25, 0.1984]], "relaxed_in": "r²SCAN", "starting_structure": "a calculated one from the Materials Project"}, "values": {"filled_shells": {"Cu 3d": {"electrons_per_atom": 9.8, "centre_eV": -3.14, "lower_mark_eV": -3.6, "upper_mark_eV": -2.4}, "Sn 5s": {"electrons_per_atom": 1.5, "centre_eV": -7.24, "lower_mark_eV": -9.3, "upper_mark_eV": -2.7}, "Sn 5p": {"electrons_per_atom": 3.2, "centre_eV": -2.47, "lower_mark_eV": -5.6, "upper_mark_eV": -0.5}}, "states_at_the_fermi_level_per_eV_per_atom": 0.26, "mean_states_per_eV_per_atom_in_ranges_from_the_fermi_level": {"−1.5 to 0 eV": 0.37, "−0.3 to 0 eV": 0.3, "0 to 0.3 eV": 0.21, "0 to 1.5 eV": 0.15}, "shares_at_the_fermi_level_percent": {"Sn 5p": 75, "Cu 3d": 8, "Sn 5s": 6, "the rest": 12}, "states_at_the_fermi_level_per_eV_per_atom_of_its_element": {"Cu 3d": 0.1, "Sn 5s": 0.037, "Sn 5p": 0.49}}, "ground_state": {"method": "r²SCAN", "program": "our DFT code", "energy_above_hull_meV_per_atom": 0, "magnetic_order": "none"}, "notes_on_the_results": {"notes": ["Within 1.5 eV of the Fermi level the density of states, per eV and atom and averaged over about 0.1 eV, is highest (0.46) at −1.30 eV. Within 1.5 eV of the Fermi level it is lowest (0.084) at +1.10 eV."]}, "run_times": {"this_property": ["Our DFT code, r²SCAN single point with density of states (10 atoms, 8×8×8 k-mesh, 15×15×15 k-mesh for the density of states): 18 s on 16 vCPUs (AMD EPYC)."]}}